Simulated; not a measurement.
{"formula": "CeErS3", "space_group": "P2_1/m", "property": "relaxed structure and formation energy", "method": {"name": "r²SCAN", "program": "our DFT code", "known_error": "On compounds of trivalent lanthanides with 4f in the core in our tests, it missed measured volumes by 1.5% and five formation enthalpies by 0.1 eV per atom on average. Its competing phases and elements may have used any of our builds. Put on one zero, their energies agreed within 0.13 meV per atom in nine of ten, but about one magnetic run in fifty ended in another state."}, "notes": ["A learned potential took the relaxation's first steps, and DFT finished it. No distortion of lower symmetry was looked for, except any that an order of spins or orbitals brings, so the crystal may be unstable against one.", "The hull is built from a list of measured and predicted phases of these elements, in the same method. Most of those were relaxed by a learned potential and then loosely by DFT, which in a few left the potential's cell as it was.", "A label such as Ce1 counts that element's sites, in the structure's order.", "Er is calculated as trivalent, with its 4f electrons held in the core, so their moment and levels are left out. Its PAW file is pslibrary's, regenerated with an added f projector that was set by agreement with VASP.", "Holding 4f in the core leaves false steps in formation energy from one lanthanide to the next. The energy above the hull mostly cancels these steps. r²SCAN leaves the 4f electron of trivalent Ce at the Fermi level, which can make an insulator a metal. A partly filled 4f shell has several states in r²SCAN, and a calculation can end in one that is up to 0.1 eV per atom above the lowest. A frozen 4f shell overstates the lanthanides' contraction.", "Beside the open 4f shell of trivalent Ce, Eu or Yb, the gap in r²SCAN usually opens at the 4f levels, and was 4 to 8 times too narrow in our tests on five oxides.", "r²SCAN can choose the wrong magnetic order, or give one to a crystal that really has none.", "The moment on Ce is the spin alone, without the orbital moment, which opposes the spin and is usually larger."], "caution": "Some of these results are doubtful; see the notes after them.", "values": {"formation_energy_eV_per_atom": -2.424, "energy_above_hull_meV_per_atom": 2, "band_gap_eV": 0.07, "gap_is_direct": false, "least_direct_gap_eV": 0.08, "density_g_per_cm3": 5.81, "volume_Å3_per_atom": 23.07, "magnetic_order_without_the_4f_moments_of_Er": "ferromagnetic", "kind_of_order_is_decided_in_this_method": false, "net_moment_without_the_4f_moments_of_Er_μB_per_formula_unit": 1.0, "dimensions_of_bonding": 3, "is_polar": false, "nearest_neighbours_Å": {"Er–S": 2.61, "Ce–S": 2.83}, "neighbours": {"Ce1 and Ce2": "8 S at 2.83 to 3.36 Å", "Ce3": "8 S at 2.90 to 2.98 Å", "Ce4": "8 S (7 at 2.90 to 3.02 and 1 at 3.51 Å) [1 more S at 3.98 Å]", "Er1 and Er3": "6 S at 2.61 to 2.79 Å [ErS₆ octahedron, angles 84 to 101°]", "Er2": "7 S at 2.70 to 2.93 Å", "Er4": "7 S at 2.70 to 2.93 Å", "S1 and S3": "2 Er at 2.61 to 2.65 Å and 2 Ce at 2.83 to 2.98 Å", "S2, S6, S9 and S10": "1 Er at 2.67 to 2.93 Å and 4 Ce at 2.88 to 3.06 Å", "S4 and S8": "4 Er at 2.70 to 2.93 Å and 1 Ce at 3.02 to 3.36 Å", "S5": "2 Er at 2.62 Å (99° apart) and 3 Ce (1 at 2.90, 1 at 3.15 and 1 at 3.51 Å)", "S7": "3 Er (1 at 2.70 and 2 at 2.78 Å) and 2 Ce at 2.98 Å", "S11": "3 Er (2 at 2.73 and 1 at 2.89 Å) and 2 Ce at 2.93 Å", "S12": "2 Er at 2.79 Å and 3 Ce (1 at 2.95 and 2 at 3.04 Å)"}, "shortest_distances_of_other_pairs_Å": {"Er–Er": 3.71, "Ce–Er": 3.86, "Ce–Ce": 3.96}, "lowest_mixture_of_other_formulas": [{"formula": "CeEr3S6", "space_group": "P2_1/m", "share_of_atoms": 0.667, "formation_energy_eV_per_atom": -2.428, "structure_is_from": "the Materials Project"}, {"formula": "Ce2S3", "space_group": "Pnma", "share_of_atoms": 0.333, "formation_energy_eV_per_atom": -2.422, "structure_is_from": "the Materials Project"}], "energy_above_that_mixture_meV_per_atom": 2}, "measured": ["Measured on CeErS3 (Pnma): band gap 1.3 eV (diffuse reflectance).", "Measured on CeErS3 (Pnma): volume 23.05 Å³/atom (193 K, diffraction)."], "structure": {"cell": {"a": 11.022, "b": 3.965, "c": 21.53, "beta": 101.28}, "sites": [["Ce", "2e", 0.0901, 0.25, 0.3636], ["Ce", "2e", 0.2001, 0.25, 0.0374], ["Ce", "2e", 0.3084, 0.25, 0.2334], ["Ce", "2e", 0.6972, 0.25, 0.2666], ["Er", "2e", 0.0303, 0.25, 0.8509], ["Er", "2e", 0.1798, 0.25, 0.546], ["Er", "2e", 0.4464, 0.25, 0.9167], ["Er", "2e", 0.5225, 0.25, 0.5875], ["S", "2e", 0.037, 0.25, 0.2295], ["S", "2e", 0.1253, 0.25, 0.6631], ["S", "2e", 0.2545, 0.25, 0.8237], ["S", "2e", 0.3641, 0.25, 0.4646], ["S", "2e", 0.4538, 0.25, 0.1346], ["S", "2e", 0.494, 0.25, 0.7201], ["S", "2e", 0.6436, 0.25, 0.0137], ["S", "2e", 0.6578, 0.25, 0.4016], ["S", "2e", 0.7482, 0.25, 0.6732], ["S", "2e", 0.795, 0.25, 0.8647], ["S", "2e", 0.9142, 0.25, 0.5367], ["S", "2e", 0.9421, 0.25, 0.0564]], "relaxed_in": "r²SCAN", "before_relaxation": {"source": "a calculated one from the Materials Project", "space_group": "P2_1/m", "cell": {"a": 10.971, "b": 3.927, "c": 21.492, "beta": 101.53}, "sites": [["Ce", "2e", 0.0923, 0.25, 0.3629], ["Ce", "2e", 0.1997, 0.25, 0.037], ["Ce", "2e", 0.3072, 0.25, 0.2315], ["Ce", "2e", 0.6959, 0.25, 0.2664], ["Er", "2e", 0.03, 0.25, 0.8523], ["Er", "2e", 0.1772, 0.25, 0.5465], ["Er", "2e", 0.4466, 0.25, 0.9177], ["Er", "2e", 0.5227, 0.25, 0.5887], ["S", "2e", 0.0395, 0.25, 0.2292], ["S", "2e", 0.1244, 0.25, 0.665], ["S", "2e", 0.2547, 0.25, 0.8227], ["S", "2e", 0.3629, 0.25, 0.4641], ["S", "2e", 0.4514, 0.25, 0.1341], ["S", "2e", 0.4942, 0.25, 0.7224], ["S", "2e", 0.6464, 0.25, 0.0147], ["S", "2e", 0.6582, 0.25, 0.4001], ["S", "2e", 0.7483, 0.25, 0.6756], ["S", "2e", 0.7935, 0.25, 0.8657], ["S", "2e", 0.9143, 0.25, 0.5383], ["S", "2e", 0.9419, 0.25, 0.0553]]}}, "notes_on_the_results": {"notes": ["Through its 8 S, each Ce shares faces with 3 to 5 Ce and 0 to 1 Er, edges with 0 to 2 Ce and 4 to 6 Er, and corners with 3 to 6 Ce and 2 to 5 Er. Through its 6 to 7 S, each Er shares faces with 0 to 1 Ce and 0 to 1 Er, edges with 4 to 6 Ce and 2 to 4 Er, and corners with 1 to 6 Ce and 1 to 4 Er.", "The formation energy is relative to fcc Ce, hcp Er (taken without spin, though weak 5d moments would lower that metal by about 20 meV per atom in r²SCAN with 4f frozen) and orthorhombic S₈.", "Another structure of this formula, one built by analogy in space group Cmcm, lies 1 meV per atom below the crystal, which counts as a tie, and its volume is about 2% larger.", "The relaxed crystal is itself among the listed phases, one from the Materials Project, and the Materials Project or the COD lists a sample in its space group.", "The magnetic order is undecided, since the lowest states are too close to rank with confidence.", "A distortion to a lower symmetry shifts atoms by up to 0.03 Å, which is averaged out in the structure that is given. Before that averaging, Ce1 has 8 S at 2.83 to 3.36 Å; Ce3 has 8 S at 2.90 to 2.99 Å.", "The band gap is indirect, from the zone-boundary point k = (0.5, 0, −0.5) to Γ. At their nearest, the two edges' k-points lie 0.30 Å⁻¹ apart. Both edges of the gap belong to the majority spin. The least direct gap within one spin lies at Γ. Here k is in the reciprocal axes of the conventional cell."]}, "run_times": {"relaxation_and_ground_state": ["The learned potential PET-OMat, first guess at the structure, which DFT may not use (40 atoms): 12 s on 4 vCPUs (AMD EPYC).", "Our DFT code, r²SCAN single point, 40 runs (spin-polarised): from 4.4 min to 80 min (both of those: 40 atoms, 42 k-points, light settings) on 16 vCPUs, summing to 20 h.", "Our DFT code, r²SCAN single point, 5 runs (spin-polarised): from 34 min (40 atoms, 108 k-points) to 4.7 h (80 atoms, 30 k-points, light settings) on 32 vCPUs, summing to 11 h.", "Our DFT code, r²SCAN relaxation, with its SCF unconverged, 2 runs (40 atoms, spin-polarised): 11 min (60 k-points) and 13 min (108 k-points) on 16 vCPUs (AMD EPYC).", "Our DFT code, r²SCAN relaxation, 2 runs (40 atoms, spin-polarised): 84 min (108 k-points, 6 steps) and 85 min (60 k-points, 8 steps) on 32 vCPUs.", "Our DFT code, r²SCAN single point, 23 runs: from 21 s (40 atoms, 42 k-points, light settings) to 4.8 min (80 atoms, 24 k-points, spin-polarised) on 16 vCPUs (AMD EPYC), summing to 78 min.", "Our DFT code, r²SCAN single point, with its SCF unconverged, 7 runs (spin-polarised): from 13 min (40 atoms, 108 k-points) to 86 min (80 atoms, 30 k-points, light settings) on 16 vCPUs (AMD EPYC), summing to 4.1 h.", "Our DFT code, r²SCAN single point, out of memory (80 atoms, 30 k-points, spin-polarised, light settings): 3 s on 32 vCPUs (AMD EPYC).", "Our DFT code, r²SCAN relaxation, 2 runs (80 atoms, spin-polarised): 8.1 min (24 k-points, 5 steps) and 15 min (60 k-points, 4 steps) on 16 vCPUs (AMD EPYC).", "Our DFT code, r²SCAN relaxation, 2 runs (80 atoms, 60 k-points, spin-polarised, 5 steps): 18 to 20 min each on 32 vCPUs (AMD EPYC).", "Our DFT code, r²SCAN single point with band energies, 2 runs (40 atoms, 108 k-points, spin-polarised): 3.9 min (bands at 30 k-points) and 5.2 min (bands at 176 k-points) on 16 vCPUs (AMD EPYC).", "Together these used 893 vCPU-hours."]}}